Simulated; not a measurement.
{"formula": "Ag2Cu(NO3)4", "space_group": "P-1", "property": "effective masses", "method": {"name": "r²SCAN without spin–orbit coupling or phonons, as the bare bands' conductivity masses, averaged over each edge's carriers at 300 K", "program": "The DFT code and BoltzTraP2 26.3.1", "known_error": "We have no test on magnets or on bands as narrow as its electrons' and holes', whose masses depend strongly on the functional, and whose real carriers often hop as small polarons."}, "notes": ["A carrier's mass is the harmonic mean over directions.", "The distance to the next band is the least at one k-point, among the states within 0.1 eV of the edge.", "A density-of-states mass is that of one band with both spins which would hold as many carriers.", "The moments are held in their order, which a real crystal may have lost at 300 K. Another order, even of nearly the same energy, can halve or double a heavy mass.", "Values are capped at 50 mₑ. A heavier mass is only rough, and the interpolation's noise can make it far too light.", "Coordinates of k are in the reciprocal axes of the conventional cell.", "The remaining notes are on the crystal's structure and ground state.", "r²SCAN can choose the wrong magnetic order, or give one to a crystal that really has none."], "caution": "Some of these results are doubtful; see the notes after them.", "values": {"electron_mass_mₑ": 42, "electron_masses_by_direction_mₑ": {"at 9° from [1−11]": 19, "at 19° from [11−1]": "over 50", "at 7° from [011]": "over 50"}, "electron_density_of_states_mass_mₑ": 12, "effective_density_of_conduction_states_at_300_K_per_cm3": 1.1e+21, "conduction_bottom_at": "near k = (0.35, 0.54, 0.45)", "distance_to_the_next_conduction_band_of_its_spin_eV": 0.0, "distance_to_the_conduction_bottom_of_the_other_spin_eV": 1.54, "hole_mass_mₑ": 4.5, "hole_masses_by_direction_mₑ": {"at 5° from [11−1]": 2.8, "at 16° from [1−11]": 3.7, "at 7° from [011]": 26}, "hole_density_of_states_mass_mₑ": 3.8, "effective_density_of_valence_states_at_300_K_per_cm3": 1.9e+20, "valence_top_at": "near k = (0.03, −0.28, 0.23)", "distance_to_the_next_valence_band_of_its_spin_eV": 0.03, "distance_to_the_valence_top_of_the_other_spin_eV": 0.19}, "structure": {"cell": {"a": 7.549, "b": 8.035, "c": 8.623, "alpha": 66.06, "beta": 87.53, "gamma": 86.49}, "sites": [["Ag", "2i", 0.0552, 0.7965, 0.5321], ["Ag", "2i", 0.4263, 0.291, -0.0137], ["Cu", "1a", 0, 0, 0], ["Cu", "1h", 0.5, 0.5, 0.5], ["N", "2i", 0.0915, 0.3436, 0.778], ["N", "2i", 0.2253, 0.8489, 0.8369], ["N", "2i", 0.2946, 0.4026, 0.2978], ["N", "2i", 0.3975, 0.8664, 0.3085], ["O", "2i", 0.0344, 0.6789, 0.2959], ["O", "2i", 0.0967, 0.9168, 0.7406], ["O", "2i", 0.1393, 0.215, 0.9223], ["O", "2i", 0.1787, 0.4814, 0.7257], ["O", "2i", 0.2183, 0.8588, 0.9814], ["O", "2i", 0.2297, 0.4057, 0.1686], ["O", "2i", 0.2382, 0.311, 0.4436], ["O", "2i", 0.2933, 1.0008, 0.2657], ["O", "2i", 0.3582, 0.728, 0.448], ["O", "2i", 0.3559, 0.7733, 0.7987], ["O", "2i", 0.4294, 0.5005, 0.2831], ["O", "2i", 0.466, 0.1431, 0.7715]], "relaxed_in": "r²SCAN", "starting_structure": "a calculated one from the Materials Project"}, "ground_state": {"method": "r²SCAN", "program": "dft", "energy_above_hull_meV_per_atom": 0, "magnetic_order": "ferromagnetic", "kind_of_order_is_decided_in_this_method": false}, "notes_on_the_results": {"notes": ["Electrons, whose edge lies at a point near k = (0.35, 0.54, 0.45): 19.1 mₑ at 9° from [1−11], 70 at 19° from [11−1] and 190 at 7° from [011], with a harmonic mean of 41.6. Their density-of-states mass, that of one band with both spins which would hold as many carriers as all their valleys do, is 12.3 mₑ. At the edge's own wavevector, the next band of its spin lies 0.06 eV higher. Among the states within 0.1 eV of the edge, that vertical distance falls to zero. The other spin's edge lies about 1.54 eV higher.", "HSE06 puts the conduction bottom at zone-boundary point k = (0.5, 0.5, 0), so the electrons' masses may differ from these.", "The gap of these bands, 1.31 eV, is well under HSE06's, 3.35, but HSE06 can overstate the gaps of such compounds, so either may be the nearer.", "The remaining notes are on the crystal's structure and ground state.", "The magnetic order is undecided, since the lowest states are too close to rank with confidence.", "The gap depends on the order: in r²SCAN and on the same k-points, another state, with opposed spins and no net moment, has a gap that is 0.10 eV wider.", "Without a U, the gap in r²SCAN of a compound with moments on an open d shell can be several times too narrow."]}, "run_times": {"this_property": ["r²SCAN single point with band energies, 8 runs (38 atoms, 96 k-points, spin-polarised): from 43 s (bands at 2 k-points) to 1.8 min (bands at 291 k-points) on 16 vCPUs (AMD EPYC), summing to 10 min.", "BoltzTraP2, band interpolation and Boltzmann transport (38 atoms, 12 bands, 319 irreducible k-points): 7 s on 4 vCPUs (AMD EPYC).", "Together these used 2.8 vCPU-hours."]}}